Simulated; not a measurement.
{"formula": "Bi4Ge3O12", "space_group": "I-43d", "property": "an insulator's quasiparticle gap, as photoemission measures it", "method": {"name": "G₀W₀, starting from the crystal as relaxed in r²SCAN", "program": "dft", "settings": {"start": "PBE"}, "as_run": ["G₀W₀ from PBE, by the DFT code, on the structure that r²SCAN relaxed in the DFT code, with the screening's full dependence on frequency and without spin–orbit coupling or phonons."], "by_quantity": ["band gap, least direct gap: G₀W₀ from PBE"], "in_general": "One step of many-body perturbation theory corrects a starting functional's band edges for screened exchange and correlation. Excitons, phonons and spin–orbit coupling, which usually lower absorption edges, are left out. Started from r²SCAN it averaged 0.1 eV above 24 simple solids' measured gaps, and started from HSE06 0.3, scattering by 0.2. From r²SCAN, shallow filled d levels left gaps too narrow, by 1.4 eV in CuCl and 0.5 in ZnO, probably partly because our basis is incomplete. The DFT code calculates the quasiparticle levels. Our own scripts extrapolate them in plane waves and k-points, interpolate the corrections onto the crystal's denser bands, and for heavy atoms may estimate spin–orbit coupling from its effect in r²SCAN.", "caveats": ["One step of GW depends on its start. From PBE it usually leaves gaps too narrow, most with shallow filled d levels, or where it more than doubles PBE's gap."]}, "notes": ["G₀W₀ from PBE, by the DFT code, on the structure that r²SCAN relaxed in the DFT code, with the screening's full dependence on frequency and without spin–orbit coupling or phonons."], "structure": {"cell": {"a": 10.543}, "sites": [["Bi", "16c", 0.0865, 0.0865, 0.0865], ["Ge", "12a", 0.375, 0, 0.25], ["O", "48e", 0.0383, 0.1238, 0.6804]], "relaxed_in": "r²SCAN", "starting_structure": "a measured one from the Crystallography Open Database"}, "values": {"band_gap_by_G₀W₀_from_PBE_in_eV": 5.34, "least_direct_gap_by_G₀W₀_from_PBE_in_eV": 5.38, "excess_of_the_least_direct_gap_over_the_band_gap_by_G₀W₀_from_PBE_in_eV": 0.04}, "notes_on_the_results": {"notes": ["Band gap by G₀W₀: 5.34 eV, indirect, from H to a point near k = (0.5, 0, 0). At their nearest, the two edges' k-points lie 0.30 Å⁻¹ apart. The least direct gap is 5.38 eV, at a point near k = (0.8, 0, 0). Here k is in the reciprocal axes of the conventional cell.", "In PBE, G₀W₀'s two edge states lie 3.70 eV apart. With bare exact exchange in place of PBE's exchange and correlation they would lie 11.9 eV apart, so screening takes back 6.5 eV. The quasiparticles' weights Z are 0.77 at the top and 0.81 at the bottom.", "Convergence: 16 k-points, with the screening and the empty bands cut off at 100 eV, give an unconverged 5.02 eV. Extrapolating the mesh, from 8 and 16 points, changes that by 0.00 eV. Extrapolating the basis, by runs with harder PAW files and cutoffs of up to 260 eV on a coarser mesh, and by a remainder that is fitted to higher cutoffs in small cells, changes it by +0.32 eV. The numerical error is about ±0.08 eV, mostly from the basis.", "Spin–orbit coupling narrows r²SCAN's gap by 0.47 eV."], "on_the_method": {"caveats": ["The numerical error is about ±0.08 eV, mostly from the basis."], "uncertainty_of_the_calculation": {"band gap": "0.08 eV"}}}, "run_times": {"this_calculation": ["G₀W₀@PBE quasiparticle energies with their ground state, 4 runs (38 atoms): from 1.9 min (1 k-point, 1,638 bands, 105 eV screening cutoff) to 20 min (16 k-points, 1,505 bands, 100 eV screening cutoff) on 16 vCPUs, summing to 44 min.", "G₀W₀@PBE quasiparticle energies with their ground state (38 atoms, 1 k-point, 1,505 bands, 100 eV screening cutoff): 8.6 min on 4 vCPUs (Intel Xeon).", "G₀W₀@PBE quasiparticle energies with their ground state (38 atoms, 1 k-point, 5,784 bands, 260 eV screening cutoff): 20 min on 60 vCPUs (AMD EPYC).", "r²SCAN+SOC single point with band energies (38 atoms, 3×3×3 k-mesh, with a search for the band edges over many further k-points): 13 min on 16 vCPUs (AMD EPYC).", "r²SCAN single point with band energies (38 atoms, 3×3×3 k-mesh, bands at 3 k-points): 35 s on 4 vCPUs (Intel Xeon).", "Together these used 37 vCPU-hours."]}}